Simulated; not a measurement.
{"formula": "CaLaY2Co", "space_group": "P4/mmm", "property": "plasma frequency and Fermi velocity", "method": {"name": "r²SCAN", "program": "The DFT code and BoltzTraP2 26.3.1", "known_error": "In our tests on 28 metals, its plasma frequencies missed the measured ones by 13% in the median and were mostly too high, most of all in the magnets Fe and FeSn, at 1.7 and 2.6 times the measured."}, "notes": ["BoltzTraP2 interpolated the bands from 440 irreducible k-points. The sums over the Fermi surface are at 300 K, without spin–orbit coupling. The plasma frequency is Drude's, unscreened. All electrons are taken to have one mean free path λ, which isn't calculated. Correlations that make electrons heavier are left out.", "These are the figures of the magnetic order that is given, and can change much with that order."], "values": {"plasma_frequency_eV": 2.26, "rms_fermi_velocity_1e5_m_per_s": 2.46, "resistivity_times_mean_free_path_1e-16_ohm_m2": 26.0, "lowest_plasma_frequency_eV": 2.12, "highest_plasma_frequency_eV": 2.33, "resistivity_times_mean_free_path_along_best_axis_1e-16_ohm_m2": 25.8, "resistivity_times_mean_free_path_along_worst_axis_1e-16_ohm_m2": 26.5}, "structure": {"cell": {"a": 5.496, "c": 5.342}, "sites": [["Ca", "1a", 0, 0, 0], ["La", "1c", 0.5, 0.5, 0], ["Y", "2e", 0, 0.5, 0.5], ["Co", "1d", 0.5, 0.5, 0.5]], "relaxed_in": "r²SCAN", "starting_structure": "a calculated one from the Alexandria database"}, "ground_state": {"method": "r²SCAN", "program": "dft", "energy_above_hull_meV_per_atom": null, "magnetic_order": "antiferromagnetic"}, "notes_on_the_results": {"notes": ["The plasma frequency is 2.33 eV in the ab plane and 2.12 along c, with a root mean square of 2.26. On their own k-mesh, these sums have 1.05 states per eV and atom at the Fermi level.", "The resistivity times λ is 25.8 × 10⁻¹⁶ Ω m² in the ab plane and 26.5 along c, with a harmonic mean of 26.0.", "The remaining notes are on the crystal's structure and ground state.", "The spin density's absolute value adds up to 2.06 μB per formula unit, and the moments within atomic spheres, without their signs, to 0.93. Before it's relaxed, this state lies 4.6 meV per atom below the one without spin, and 4.7 on a finer k-mesh. Another pattern of the spins is too close in energy to rank, so the pattern is in doubt, and with it the bands near the Fermi level. DFT often gives a metal weak moments that the real one lacks, so this one's may not be real.", "The energy above the hull has no value, since the competing phases weren't searched for spins that no one atom holds, which could lower them too. The crystal's state without spin lies at least 74 meV per atom above the hull, by our list of measured and predicted phases in the same method, and perhaps much more."]}, "run_times": {"this_property": ["r²SCAN single point with band energies, 6 runs (10 atoms, 294 k-points, spin-polarised): from 2.1 min (bands at 75 k-points) to 27 min (bands at 320 k-points) on 4 vCPUs (Intel Xeon), summing to 44 min.", "r²SCAN single point with band energies (10 atoms, 294 k-points, bands at 440 k-points, spin-polarised): 82 s on 16 vCPUs (Intel Xeon).", "BoltzTraP2, band interpolation and Boltzmann transport, 4 runs (10 atoms): from 4 s (20 bands, 75 irreducible k-points) to 9 s (20 bands, 440 irreducible k-points) on 4 vCPUs, summing to 25 s.", "Together these used 3.3 vCPU-hours."]}}